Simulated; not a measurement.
{"formula": "Fe2P2O7", "space_group": "P2_1/c", "property": "refractive index and optical absorption", "method": {"name": "r²SCAN+U by independent particles, moved to HSE06's gap, without excitons, local fields, phonons or spin–orbit coupling", "program": "dft", "known_error": "We have no test on magnets, and in our tests on 54 other crystals with direct gaps over 1.2 eV, it missed the refractive index measured below the gap by 3% on average."}, "notes": ["In a magnet one shift for all transitions is crude, and those within an ion's own shell, which colour many such crystals, are missing.", "The onsets share the error of HSE06's gap. In our tests on 44 magnetic insulators of 3d metals, HSE06 missed the measured gap, mostly an edge of absorption, by 0.7 eV on average, and was usually too wide.", "The remaining notes are on the crystal's structure and ground state.", "In our tests on oxides, the gap in r²SCAN with a U missed measured ones by 0.5 eV on average, and was about as often too wide as too narrow.", "r²SCAN+U can choose the wrong magnetic order, or give one to a crystal that really has none."], "caution": "The crystal's structure or ground state is in some doubt; see the notes after the results.", "structure": {"cell": {"a": 4.509, "b": 9.991, "c": 5.459, "beta": 97.06}, "sites": [["Fe", "4e", 0.3853, 0.1568, 0.5992], ["P", "4e", 0.1444, 0.6104, 0.3452], ["O", "2a", 0, 0, 0], ["O", "4e", 0.1114, 0.2004, 0.2603], ["O", "4e", 0.288, 0.5381, 0.1432], ["O", "4e", 0.3793, 0.6812, 0.524]], "relaxed_in": "r²SCAN+U (U = 2.5 eV on Fe)", "starting_structure": "a measured one from the Crystallography Open Database"}, "values": {"refractive_index_at_long_wavelengths": 1.73, "electronic_permittivity": 2.99, "refractive_index_at_589_nm": 1.75, "refractive_index_at_589_nm_by_polarisation": {"at 22° from a": 1.74, "at 30° from c": 1.75, "along b": 1.76}, "birefringence_at_long_wavelengths": 0.019, "birefringence_at_589_nm": 0.021, "abbe_number": 56, "onset_of_direct_absorption_at_1_per_μm_eV": 4.17, "onset_above_band_gap_eV": 0.05, "onset_of_direct_absorption_at_10_per_μm_eV": 6.49, "direct_absorption_at_589_nm_per_μm": 0, "efficiency_of_an_ideal_solar_cell_0.5_μm_thick_by_direct_absorption_percent": 0.0}, "ground_state": {"method": "r²SCAN+U", "program": "dft", "energy_above_hull_meV_per_atom": 0, "magnetic_order": "antiferromagnetic"}, "notes_on_the_results": {"notes": ["Every transition is moved up by 0.69 eV, which makes the least direct gap 4.15 eV, as in HSE06. The band gap in HSE06 is 4.12 eV, and without phonons nothing is absorbed between the two.", "The transition across r²SCAN+U's least direct gap, at Γ, is forbidden or nearly so: its Kane energy 2|p|²/m is under 0.01 eV. No transition at that point up to 3.0 eV higher has a mean Kane energy of 1 eV.", "Some polarisation reaches 1 per μm at 4.15 eV, and each has done so by 4.26 eV. But they don't all reach it at once until 4.41 eV.", "The remaining notes are on the crystal's structure and ground state.", "Its volume ends 7% larger than in the measured structure from which it began, which is beyond the usual error."]}, "run_times": {"this_property": ["HSE06 single point with band energies (22 atoms, 20 k-points, bands at 4 k-points, spin-polarised): 57 s on 16 vCPUs (AMD EPYC).", "r²SCAN+U single point with independent-particle optics, 2 runs (22 atoms, 168 k-points, spin-polarised): 2.1 min (1 k-point for the optics, 53 empty bands) and 24 min (78 empty bands) on 16 vCPUs (AMD EPYC).", "Together these used 7.2 vCPU-hours."]}}